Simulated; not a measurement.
{"formula": "Y4GaCBi", "space_group": "Cmcm", "property": "electric field gradients and quadrupole couplings", "method": {"name": "r²SCAN", "program": "dft", "known_error": "In our tests on 74 crystals, 83 quadrupole couplings of various elements lay typically 10% from the measured ones, and within 25% four times in five, though small ones can be far off."}, "notes": ["The gradients are for atoms at rest. Vzz is the tensor's principal value of largest size. A coupling is the size of eQVzz/h, for the isotope's tabulated quadrupole moment Q (Stone, IAEA, INDC(NDS)-0833, 2021, and for Bi arXiv:2503.19488). A site's number counts its element's sites in the structure's order. The gradients are calculated with harder PAW data than usual, which can change the gradients at elements other than Bi by about a tenth.", "Spin–orbit coupling is left out, which can move the gradients at and beside Bi. In our tests it moved some heavy elements' by next to nothing, and Bi's in Bi₂Se₃ by over half."], "caution": "Some of these results are doubtful; see the notes after them.", "structure": {"cell": {"a": 6.749, "b": 15.71, "c": 6.756}, "sites": [["Y", "4c", 0, 0.082, 0.25], ["Y", "4c", 0, 0.406, 0.25], ["Y", "8d", 0.25, 0.25, 0], ["Ga", "4c", 0, 0.8841, 0.25], ["C", "4c", 0, 0.2502, 0.25], ["Bi", "4c", 0, 0.606, 0.25]], "relaxed_in": "r²SCAN", "starting_structure": "a calculated one from the Alexandria database"}, "values": {"sites": {"Y1": {"Vzz_1e21_V_per_m2": -10.4, "asymmetry": 0.46}, "Y2": {"Vzz_1e21_V_per_m2": -11.6, "asymmetry": 0.47}, "Y3": {"Vzz_1e21_V_per_m2": -24.2, "asymmetry": 0.3}, "Ga": {"Vzz_1e21_V_per_m2": -3.23, "asymmetry": 0.06, "isotope": "69Ga", "quadrupole_coupling_size_MHz": 13.4, "highest_NQR_line_MHz": 6.68}, "C": {"Vzz_1e21_V_per_m2": 1.08, "asymmetry": 0.15}, "Bi": {"Vzz_1e21_V_per_m2": -21.3, "asymmetry": 0.11, "Vzz_axis": "along b (towards a neighbouring Y)", "isotope": "209Bi", "quadrupole_coupling_size_MHz": 217, "highest_NQR_line_MHz": 36.2}}}, "ground_state": {"method": "r²SCAN", "program": "dft", "energy_above_hull_meV_per_atom": 27, "magnetic_order": "none"}, "notes_on_the_results": {"notes": ["By Löwdin's projections, Bi's p orbital along the axis of Vzz holds 1.35 electrons, and the two across it 1.29 each on average. These counts move charge from anions to cations, so they compare only between sites with like neighbours, and to about 0.03 electron. In our tests an imbalance of under 0.2 electron followed the gradient poorly.", "At Y1, Y2, Y3, Ga and C, a coarser mesh of k-points may change the gradient by up to a quarter, or by 0.04 × 10²¹ V/m² where it is small."]}, "run_times": {"this_property": ["r²SCAN single point with electric field gradients, 2 runs (14 atoms, 800 eV cutoff): 40 s (288 k-points) and 43 s (560 k-points) on 16 vCPUs (AMD EPYC).", "r²SCAN single point (14 atoms, 288 k-points): 16 s on 16 vCPUs (AMD EPYC).", "Together these used 26 vCPU-minutes."]}}